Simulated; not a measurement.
{"formula": "PuI2Br6", "space_group": "C2/c", "property": "magnetic ground state among collinear orders", "method": {"name": "r²SCAN+rVV10", "program": "dft", "known_error": "On compounds of Ce, Yb and the actinides in our tests, it told rightly whether a magnet has a net moment or is an antiferromagnet in 29 of 41, and gave moments to 30 of 43 that have no magnetic order."}, "notes": ["The moments are spins alone, and a site's is that within a sphere whose radius is about 0.4 of its atom's shortest bond.", "A label such as Br1 counts that element's sites, in the structure's order.", "The values with spin–orbit coupling rest on a further run, with no atom moved and the spins started along c. All the others leave it out. A small change in an actinide's spin doesn't show that the coupling matters little.", "A partly filled 5f shell has several states in r²SCAN, and a calculation can end in one that is up to 0.1 eV per atom above the lowest, with another gap and another ranking of the magnetic orders.", "The moments on plutonium are the spins alone, without the orbital moment, which opposes the spin and is usually as large or larger. The real moments on plutonium, and their order, may be quite different, or they may vanish. With five 5f electrons plutonium's real moment is about 1 μB at most, and with six it is zero, so a larger spin here doesn't mean a larger real moment.", "r²SCAN puts the filled 5f levels of plutonium too high and the empty ones too low, so the real gap may be much wider than r²SCAN's, as it was by 1.5 to 2 eV in our tests of three dioxides."], "caution": "Some of these results are doubtful; see the notes after them.", "structure": {"cell": {"a": 13.929, "b": 12.872, "c": 7.756, "beta": 99.18}, "sites": [["Pu", "4e", 0, 0.082, 0.25], ["I", "8f", 0.1368, 0.4993, 0.1632], ["Br", "8f", 0.1056, 0.0731, 0.9656], ["Br", "8f", 0.1219, 0.2225, 0.4075], ["Br", "8f", 0.134, 0.353, 0.9096]], "relaxed_in": "r²SCAN+rVV10", "starting_structure": "a calculated one from the Alexandria database"}, "values": {"magnetic_order": "ferromagnetic", "kind_of_order_is_decided_in_this_method": false, "net_moment_μB_per_formula_unit": 4.0, "magnetisation_T": 0.14, "site_moments_μB": {"Pu": 4.05, "Br1": -0.06, "Br2": -0.08}, "with_spin_orbit": {"sizes_of_spin_moments_μB": {"Pu": 3.84}, "net_spin_moment_μB_per_formula_unit": 3.88}, "without_it_on_the_same_k_points": {"sizes_of_spin_moments_μB": {"Pu": 4.05}, "net_spin_moment_μB_per_formula_unit": 4.0}, "list_of_orders": [{"order": "parallel spins", "energy_meV_per_magnetic_atom": 0}, {"order": "spins opposed in none of the Pu–Pu pairs at 4.42 Å and half at 8.58 Å", "energy_meV_per_magnetic_atom": 0.0}, {"order": "spins opposed in none of the Pu–Pu pairs at 4.42 Å and all at 8.58 Å", "energy_meV_per_magnetic_atom": 0.1}, {"order": "spins opposed in half of the Pu–Pu pairs at 4.42 Å and all at 8.58 Å", "energy_meV_per_magnetic_atom": 5.8}, {"order": "spins opposed in all of the Pu–Pu pairs at 4.42 Å and half at 8.58 Å", "energy_meV_per_magnetic_atom": 11.0}]}, "ground_state": {"method": "r²SCAN+rVV10", "program": "dft", "energy_above_hull_meV_per_atom": 53}, "notes_on_the_results": {"notes": ["By their coarse meshes of k-points, the list's energies can be several meV off.", "The magnetic order is undecided, since the lowest states are too close to rank with confidence. One of them has opposed spins and no net moment, and the values are for another.", "This is the lowest state found from 13 collinear starts. The list's distances and energies, per Pu, are from rougher runs with fewer k-points, on the structure relaxed from parallel spins. With the full k-points, and relaxed only where that promised a gain, the best other state lies within 0.1 meV per Pu of it. The list leaves out further states, from +5.8 up."]}}